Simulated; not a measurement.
{"material": "amorphous As₂₂Se₄₀Te₃₈", "family": "infrared chalcogenide glasses", "design": {"base": "Te", "second": "Se", "second_percent": 40, "third": "As", "third_percent": 22, "fourth": null, "fourth_percent": 0}, "nominal_atomic_percent": {"As": 22.0, "Se": 40.0, "Te": 38.0}, "method": "One cell of this glass, which learned potentials quenched from the melt and DFT then relaxed. One cell's values scatter about the glass's. The melts were cooled under a load, which was chosen to bring six trial glasses near their measured densities. So fast a quench leaves more disorder than a real glass has, and the composition may really crystallise or unmix. VASP then calculated the cells in r²SCAN+rVV10 at one k-point, without spin. A cell counts as relaxed if no force is over 0.15 eV/Å. A learned potential proposes how the ions follow a strain or a field, and directions in which it slides are pinned. That can leave one cell's modulus a fifth too high. The moduli are Voigt's averages, an upper bound. Neighbours are counted within 0.4 Å of the sum of their covalent radii but not across four-membered rings, and their means are over the atoms. The mean bond length averages each kind of bond's median. The formation energy is from the elements' crystals and molecules, whose runs had their own cutoff and k-meshes, with no correction. The electrons' responses are plain r²SCAN's. The spectrum is of independent electrons on a finer mesh, with the empty bands raised by HSE06's shift. Tauc's line is fitted where α is 100,000 to 400,000 per cm. The index is at 1550 nm, from that spectrum alone. The index leaves out the defects' absorption, below the Tauc gap or under 0.25 eV in r²SCAN. A nearly gapless cell's index can be a fifth from the others'.", "check_against_measurements": {"summary": "Against measurements on chalcogenide films and glasses, this method's mean error, and its root-mean-square error in a change, were: density 3% low and 4% (32 cases, and 1 with no value); Young's modulus 14% low and 20% (32 cases); index 7% high and 11% (18 cases); dielectric constant κ 4% high and 24% (8 cases, and 2 with no value); Tauc gap 22% low and 29% (27 cases). Over amorphous materials of all sorts, they were 1% high and 2% for 50 bond lengths, and 1% high and 13% for 53 coordination numbers. Between like materials the Tauc gap did no better than predicting no change. There were too few cases to judge dielectric constant κ. No formation energy or thermal conductivity was compared.", "properties": {"density": {"bar": "met", "least_change_taken_as_resolved": "10%"}, "Young's modulus": {"bar": "missed, with an error in a change of 20%, against a bar of 13% and 44% for predicting no change", "least_change_taken_as_resolved": "22%"}, "refractive index": {"bar": "missed, with an error in a change of 11%, against a bar of 3.5% and 22% for predicting no change", "least_change_taken_as_resolved": "13%"}, "mean bond length": {"bar": "missed, with an error in a change of 2.7% among films, against a bar of 2% and 22% for predicting no change", "least_change_taken_as_resolved": "4%"}, "mean coordination number": {"bar": "missed, with an error in a change of 13% (15% among films), against a bar of 10% and 69% for predicting no change", "least_change_taken_as_resolved": "17%"}}, "failed": {"Tauc gap, between like materials": "an error in a change of 29%, against a bar of 9% and 24% for predicting no change"}}, "atoms_in_the_cell": {"As": 22, "Se": 40, "Te": 38}, "density_g_per_cm3": 4.928, "youngs_modulus_gpa": 14.359, "mean_coordination": 2.26, "mean_bond_length_angstrom": 2.555, "formation_energy_ev_per_atom": 0.044, "bulk_modulus_gpa": 12.977, "shear_modulus_gpa": 5.457, "failures": [], "structure_from_the_learned_potential": {"cubic_cell_side_angstrom": 14.66, "positions_angstrom": {"As": [[8.751, 14.118, 11.736], [8.516, 12.389, 9.01], [4.466, 12.067, 11.309], [0.749, 8.864, 6.744], [10.843, 1.268, 0.495], [12.069, 10.984, 9.249], [11.85, 6.268, 4.912], [4.277, 2.81, 8.955], [13.582, 13.672, 4.667], [5.695, 9.625, 8.077], [2.286, 0.252, 10.619], [3.857, 9.526, 5.211], [12.051, 9.461, 5.498], [8.699, 10.756, 10.963], [2.286, 8.846, 11.729], [11.036, 3.735, 8.659], [8.341, 2.404, 7.346], [8.821, 6.625, 13.207], [4.327, 2.202, 5.362], [0.979, 4.716, 8.81], [10.712, 7.015, 8.573], [5.473, 4.15, 2.632]], "Se": [[12.686, 6.559, 7.299], [7.142, 8.255, 12.769], [11.488, 13.066, 8.164], [2.993, 12.843, 9.589], [0.031, 8.375, 9.038], [7.326, 3.885, 1.158], [10.49, 8.145, 12.343], [13.929, 10.704, 6.293], [1.902, 9.051, 3.805], [14.12, 3.884, 10.476], [12.381, 9.837, 0.695], [13.36, 4.436, 4.521], [2.585, 10.399, 7.086], [4.378, 11.787, 4.556], [6.923, 11.562, 7.422], [10.925, 3.192, 13.634], [11.676, 14.206, 13.632], [2.03, 2.637, 8.08], [2.984, 10.864, 12.922], [13.14, 2.609, 8.559], [0.879, 10.169, 10.294], [4.375, 1.388, 10.959], [14.007, 13.587, 10.756], [7.138, 14.139, 9.907], [5.084, 1.1, 7.386], [4.703, 0.354, 3.867], [1.02, 11.8, 1.3], [13.74, 14.221, 2.282], [11.0, 11.42, 11.383], [5.077, 9.903, 10.396], [12.377, 0.877, 5.543], [10.282, 3.491, 6.36], [3.512, 6.879, 8.088], [13.097, 8.009, 3.834], [6.444, 3.24, 4.639], [13.75, 13.744, 8.451], [7.795, 12.161, 12.75], [1.983, 14.08, 12.892], [8.732, 4.99, 11.371], [9.579, 1.909, 9.357]], "Te": [[1.874, 3.08, 2.857], [8.112, 7.102, 3.879], [12.717, 0.955, 11.73], [11.248, 11.628, 4.223], [0.352, 7.838, 13.346], [6.039, 14.55, 0.133], [10.138, 9.591, 8.167], [2.27, 14.597, 3.14], [12.483, 4.862, 0.122], [7.15, 7.729, 9.264], [7.658, 13.223, 2.06], [13.029, 2.012, 1.842], [8.948, 9.262, 1.83], [0.986, 5.386, 5.127], [6.236, 4.829, 10.922], [4.789, 5.3, 6.647], [6.031, 7.789, 0.482], [8.321, 0.025, 6.044], [10.494, 5.981, 1.896], [3.137, 2.112, 0.599], [10.259, 11.261, 0.198], [5.434, 6.773, 3.356], [8.649, 10.855, 4.112], [0.958, 5.11, 12.824], [1.249, 14.326, 5.726], [7.789, 1.36, 13.317], [9.471, 3.53, 2.587], [3.838, 6.38, 14.168], [12.006, 6.753, 10.911], [7.511, 5.913, 7.285], [2.023, 5.914, 2.594], [5.308, 11.564, 2.172], [2.665, 9.831, 1.501], [0.94, 1.642, 13.584], [5.037, 4.014, 13.277], [14.15, 11.039, 14.029], [10.235, 0.485, 4.161], [2.761, 5.704, 10.456]]}}, "structure_relaxed_by_dft": {"cubic_cell_side_angstrom": 14.818, "positions_angstrom": {"As": [[8.763, 14.247, 11.952], [8.622, 12.495, 9.095], [4.735, 12.102, 11.408], [0.652, 8.905, 6.968], [10.966, 1.035, 0.678], [12.302, 11.089, 9.425], [11.945, 6.389, 5.18], [4.29, 2.875, 9.028], [13.758, 13.86, 4.579], [5.667, 9.912, 8.009], [2.469, 0.103, 10.635], [3.627, 9.687, 5.224], [12.163, 9.674, 5.624], [8.835, 10.851, 11.061], [2.491, 8.98, 11.693], [11.187, 3.756, 8.977], [8.457, 2.404, 7.578], [8.986, 6.872, 13.36], [4.395, 2.223, 5.351], [0.963, 4.795, 8.936], [10.811, 7.126, 8.76], [5.559, 4.171, 2.536]], "Se": [[12.806, 6.707, 7.462], [7.305, 8.52, 12.961], [11.781, 13.133, 8.189], [3.252, 12.841, 9.669], [0.023, 8.523, 9.291], [7.568, 4.22, 1.242], [10.793, 8.319, 12.565], [14.086, 10.823, 6.496], [1.61, 9.37, 3.861], [14.329, 3.942, 10.667], [12.889, 9.81, 0.827], [13.411, 4.522, 4.714], [2.522, 10.405, 7.297], [4.234, 11.937, 4.645], [7.006, 11.787, 7.424], [10.413, 2.901, 14.006], [11.606, 14.197, 13.87], [2.027, 2.73, 8.169], [3.325, 10.843, 13.019], [13.247, 2.542, 8.917], [0.997, 10.368, 10.366], [4.443, 1.425, 10.979], [14.115, 13.77, 11.001], [7.231, 14.217, 10.043], [5.066, 1.172, 7.402], [4.764, 0.348, 3.901], [1.208, 11.99, 1.116], [13.992, 14.435, 2.211], [11.097, 11.694, 11.446], [5.458, 9.981, 10.416], [12.678, 0.96, 5.507], [10.385, 3.571, 6.679], [3.529, 6.968, 8.15], [13.17, 8.113, 4.026], [6.514, 3.361, 4.614], [13.925, 13.941, 8.671], [7.979, 12.184, 12.917], [2.203, 14.115, 12.909], [8.915, 5.253, 11.497], [9.655, 1.974, 9.632]], "Te": [[1.842, 3.075, 2.78], [7.103, 7.698, 4.3], [12.691, 0.86, 12.038], [11.366, 11.793, 4.301], [0.591, 7.982, 13.322], [6.002, 14.33, 0.319], [10.297, 9.718, 8.407], [2.318, 0.073, 3.102], [12.386, 4.47, 14.406], [7.318, 7.891, 8.708], [7.69, 13.102, 2.31], [13.268, 2.045, 1.563], [9.22, 9.19, 1.915], [0.914, 5.515, 4.901], [6.417, 5.045, 11.092], [4.522, 5.243, 6.672], [6.105, 7.977, 0.363], [8.641, 0.057, 6.249], [11.097, 6.191, 1.469], [3.196, 2.081, 0.553], [10.568, 10.972, 0.4], [4.763, 6.685, 3.274], [8.865, 10.727, 4.31], [1.115, 5.204, 12.938], [1.276, 14.364, 5.705], [7.555, 1.14, 13.61], [9.677, 4.309, 2.792], [4.002, 6.493, 14.132], [12.126, 6.824, 11.056], [7.241, 6.039, 6.658], [1.562, 5.905, 2.24], [5.437, 11.452, 2.394], [2.58, 9.859, 1.578], [1.033, 1.422, 13.7], [5.289, 4.11, 13.439], [14.416, 11.149, 14.135], [10.386, 0.841, 4.339], [2.81, 5.742, 10.539]]}}, "run_times": ["melt and quench on a learned NEP in LAMMPS, and an anneal on PET-MAD-S 1.6, 6 runs (100 atoms): 1,203 to 1,360 s each on 4 vCPUs (AMD EPYC).", "r²SCAN+rVV10 relaxation in VASP, 6 runs (100 atoms): 1,554 to 4,604 s each on 16 vCPUs (AMD EPYC).", "r²SCAN response to a field in VASP, 2 runs (100 atoms): 4,089 to 4,124 s each on 16 vCPUs (AMD EPYC).", "r²SCAN+rVV10 force constants in VASP, 2 runs (100 atoms): 800 to 898 s each on 16 vCPUs (AMD EPYC).", "r²SCAN+rVV10 elastic constants in VASP, 5 runs (100 atoms): 1,216 to 1,756 s each on 16 vCPUs (AMD EPYC).", "HSE06 levels in VASP, 3 runs (100 atoms): 167 to 380 s each on 16 vCPUs (AMD EPYC, Intel Xeon).", "r²SCAN optical spectrum in VASP, 3 runs (100 atoms): 502 to 816 s each on 16 vCPUs (AMD EPYC, Intel Xeon).", "r²SCAN response to a field in VASP, with no result: 176 s on 16 vCPUs (AMD EPYC)."]}